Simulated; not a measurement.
{"formula": "Pd3(AsO4)2", "space_group": "P-1", "property": "Bader charges", "method": {"name": "r²SCAN, with Bader's analysis of the density", "program": "our DFT code", "known_error": "In our tests on over 100 crystals, our DFT code's and VASP's mean charges of an element differed by 0.01 e in the median, and by about 0.3 e at most, in perchlorates, where our DFT code's match a calculation with all the electrons."}, "notes": ["A Bader charge is not an oxidation state: in a salt it's usually smaller, and in an alloy it also counts how the atoms share the space.", "Our own script averages the atoms' charges, and gives any maximum of the density on a bond between two like atoms of a non-metal or metalloid to those atoms."], "caution": "The crystal's structure or ground state is in some doubt; see the notes after the results.", "values": {"mean_charges_e": {"Pd": 1.02, "As": 2.78, "O": -1.08}, "mean_basin_volumes_Å3": {"Pd": 18.4, "As": 8.2, "O": 14.2}}, "structure": {"cell": {"a": 5.269, "b": 6.293, "c": 6.382, "alpha": 75.84, "beta": 88.47, "gamma": 64.9}, "sites": [["Pd", "1a", 0, 0, 0], ["Pd", "2i", 0.253, 0.182, 0.3327], ["As", "2i", 0.3353, 0.3143, 0.7938], ["O", "2i", 0.1392, 0.5908, 0.6369], ["O", "2i", 0.1648, 0.2322, 0.0152], ["O", "2i", 0.3542, 0.7026, 0.1326], ["O", "2i", 0.3597, 0.0973, 0.6572]], "relaxed_in": "r²SCAN", "starting_structure": "a calculated one from the Open Quantum Materials Database"}, "ground_state": {"method": "r²SCAN", "program": "our DFT code", "energy_above_hull_meV_per_atom": 72, "magnetic_order": "none"}, "notes_on_the_results": {"notes": ["The remaining notes are on the crystal's structure and ground state.", "In our tests on compounds of Rh, Ir, Pd, Pt or Au with oxygen or a halogen, so narrow a gap in r²SCAN was typically 45 to 65% narrower than HSE06's, which may itself be too wide."]}, "run_times": {"this_property": ["Our DFT code, r²SCAN single point with Bader charges (13 atoms, 216 k-points): 16 s on 16 vCPUs (AMD EPYC)."]}}